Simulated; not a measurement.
{"formula": "CrI3", "space_group": "R-3", "property": "phonon spectrum", "method": {"name": "harmonic phonons by finite displacements in r²SCAN+U+rVV10", "program": "The DFT code for the forces and phonopy 4.13 for the interpolation, with our own scripts for the force constants and sums", "known_error": "In our tests of r²SCAN on magnetic insulators, mostly with a U, the highest optical frequency at Γ, without any longitudinal shift, was typically 1% from the measured one and at worst 35% (17 crystals), and the entropy, which lacks the spins' part, up to 22% too low (4)."}, "notes": ["The force constants are from frozen waves at 4 distinct wavevectors, on a superlattice that is at least 13 Å across.", "The LO–TO splitting is from Born charges and ε∞ found by perturbation theory with PBEsol+U, on the crystal as relaxed in PBEsol+U, with a U of 2.8 eV on Cr, so the longitudinal modes and the highest frequency are less sure than the rest.", "The optical frequencies at Γ are without the shift of the longitudinal modes.", "The sums over the modes are given whether or not the crystal survives to each temperature, and leave out anharmonicity, thermal expansion and the spins' part.", "An instability between the calculated wavevectors could be missed, as could a weak one to a uniform strain.", "The Debye temperature is that of a Debye spectrum with the same mean frequency, and can lie far from the usual one, which rests on the sound waves.", "The dispersion's lines are in the reciprocal axes of the conventional cell, and run from Γ up to the wave that doubles the primitive cell. A point with * is interpolated, which is least sure for the lowest branches, and can make a real mode imaginary. At ζ = 0 the longitudinal modes have their shift for that direction.", "Wavevectors q are in the reciprocal axes of the conventional cell.", "The values leave out spin–orbit coupling.", "The remaining notes are on the crystal's structure and ground state.", "In our tests on five chlorides and bromides, the gap in r²SCAN with a U was up to 1.5 eV too narrow.", "With spin–orbit coupling a gap in r²SCAN+U+rVV10 is usually too narrow, so it needn't be nearer the real one than the gap without.", "r²SCAN+U+rVV10 can choose the wrong magnetic order, or give one to a crystal that really has none."], "values": {"has_imaginary_modes": false, "highest_frequency_cm-1": 256, "optical_frequencies_at_gamma_cm-1": [54, 54, 64, 79, 84, 84, 91, 102, 102, 105, 105, 111, 111, 125, 126, 209, 219, 219, 231, 231, 252], "highest_longitudinal_frequency_at_gamma_cm-1": 254, "frequencies_at_zone_boundary_cm-1": {"q = (0, 0, 3/2)": [18, 18, 37, 55, 55, 60, 79, 81, 81, 89, 101, 101, 105, 105, 112, 112, 122, 126, 208, 219, 219, 231, 231, 256], "q = (1/2, 0, 1/2)": [33, 41, 42, 57, 65, 67, 68, 69, 80, 82, 92, 105, 106, 108, 111, 112, 122, 126, 211, 219, 226, 236, 240, 244], "q = (0, 1/2, 1)": [33, 41, 43, 58, 66, 68, 69, 75, 78, 81, 89, 102, 105, 109, 112, 114, 122, 125, 211, 219, 224, 236, 239, 244]}, "dispersion_cm-1": {"(ζ, 0, 0)": {"ζ = 0": [0, 0, 0, 54, 54, 64, 79, 84, 84, 91, 102, 102, 105, 105, 111, 111, 125, 126, 209, 219, 228, 231, 231, 252], "ζ = 3/8*": [27, 32, 51, 54, 60, 65, 69, 70, 84, 86, 91, 104, 104, 107, 112, 113, 123, 126, 211, 219, 225, 237, 239, 244], "ζ = 3/4*": [28, 31, 44, 55, 57, 60, 70, 74, 86, 92, 94, 102, 105, 106, 111, 112, 122, 126, 210, 219, 223, 235, 236, 249], "ζ = 9/8*": [20, 25, 32, 55, 56, 61, 77, 78, 83, 92, 100, 102, 103, 105, 112, 113, 123, 126, 209, 219, 220, 232, 233, 253], "ζ = 3/2": [33, 41, 43, 58, 66, 68, 69, 75, 78, 81, 89, 102, 105, 109, 112, 114, 122, 125, 211, 219, 224, 236, 239, 244]}, "(ζ, ζ, 0)": {"ζ = 0": [0, 0, 0, 54, 54, 64, 79, 84, 84, 91, 102, 102, 105, 105, 111, 111, 125, 126, 209, 219, 228, 231, 231, 252], "ζ = 1/6*": [21, 29, 44, 55, 56, 64, 70, 72, 86, 90, 97, 100, 103, 107, 111, 114, 124, 126, 210, 220, 224, 236, 238, 246], "ζ = 1/4*": [32, 40, 51, 53, 55, 67, 69, 73, 74, 90, 94, 98, 102, 109, 112, 116, 123, 125, 213, 220, 222, 238, 239, 245], "ζ = 1/3*": [40, 41, 51, 56, 58, 61, 68, 70, 77, 91, 94, 95, 102, 111, 112, 116, 123, 124, 214, 220, 220, 238, 239, 245], "ζ = 1/2": [33, 41, 43, 58, 66, 68, 69, 75, 78, 81, 89, 102, 105, 109, 112, 114, 122, 125, 211, 219, 224, 236, 239, 244]}, "(0, 0, ζ)": {"ζ = 0": [0, 0, 0, 54, 54, 64, 79, 84, 84, 91, 102, 102, 105, 105, 111, 111, 125, 126, 209, 219, 219, 231, 231, 254], "ζ = 3/8*": [7, 7, 13, 55, 55, 63, 80, 84, 84, 90, 103, 103, 104, 104, 111, 111, 125, 125, 209, 219, 219, 231, 231, 254], "ζ = 3/4*": [13, 13, 25, 55, 55, 62, 80, 82, 82, 89, 102, 102, 104, 104, 112, 112, 124, 125, 209, 219, 219, 231, 231, 255], "ζ = 9/8*": [17, 17, 34, 55, 55, 60, 80, 81, 81, 89, 102, 102, 105, 105, 112, 112, 122, 126, 208, 219, 219, 231, 231, 255], "ζ = 3/2": [18, 18, 37, 55, 55, 60, 79, 81, 81, 89, 101, 101, 105, 105, 112, 112, 122, 126, 208, 219, 219, 231, 231, 256]}}, "density_of_states": {"bin_width_cm-1": 20, "percent_of_modes": [1, 7, 12, 15, 12, 20, 8, 0, 0, 0, 8, 12, 4]}, "mean_frequency_cm-1": 119, "mean_frequency_by_element_cm-1": {"Cr": 208, "I": 89}, "debye_temperature_of_the_mean_frequency_K": 228, "widest_gap_cm-1": 82, "branch_groups": [{"branches": 18, "range_cm-1": [0, 126], "kinetic_energy_percent": {"I": 96}}, {"branches": 6, "range_cm-1": [208, 256], "kinetic_energy_percent": {"Cr": 87, "I": 13}}], "zero_point_energy_meV_per_atom": 22.1, "vibrational_free_energy_meV_per_atom": {"50 K": 21, "100 K": 13, "200 K": -15, "298 K": -55, "600 K": -222, "1000 K": -502}, "vibrational_entropy_J_per_K_mol_atoms": {"50 K": 8.3, "100 K": 19.4, "200 K": 34.2, "298 K": 43.7, "600 K": 60.8, "1000 K": 73.5}, "isochoric_heat_capacity_J_per_K_mol_atoms": {"50 K": 12.3, "100 K": 19.2, "200 K": 23.1, "298 K": 24.1, "600 K": 24.7, "1000 K": 24.9}, "isochoric_specific_heat_at_298_K_J_per_g_K": 0.223, "mean_on_site_force_constant_N_per_m": {"Cr": 142, "I": 72}, "rms_displacement_along_one_axis_at_298_K_Å": {"Cr": 0.113, "I": 0.129}, "rms_displacement_along_one_axis_at_0_K_Å": {"Cr": 0.045, "I": 0.044}, "rms_displacement_by_axis_at_298_K_Å": {"Cr": {"c": 0.127, "perpendicular to c": 0.106}, "I": {"c": 0.138, "perpendicular to c": 0.125}}}, "measured": ["Measured on CrI3 (phase not stated): standard entropy 200 J/(mol K) (298 K).", "Measured on CrI3 (phase not stated): standard entropy 199.6 J/(mol K) (298 K)."], "structure": {"cell": {"a": 6.914, "c": 19.917}, "sites": [["Cr", "6c", 0, 0, 0.1663], ["I", "18f", 0.0014, 0.3518, 0.4212]], "relaxed_in": "r²SCAN+U+rVV10 (U = 1 eV on Cr)", "starting_structure": "a calculated one from the Open Quantum Materials Database"}, "ground_state": {"method": "r²SCAN+U+rVV10", "program": "dft", "energy_above_hull_meV_per_atom": 0, "magnetic_order": "ferromagnetic"}, "notes_on_the_results": {"notes": ["The zone's boundary is listed only where a wave doubles the cell. The softest mode there has 87% of its kinetic energy on I and 13% on Cr, and moves the atoms mostly perpendicular to c.", "The forces are those of its calculated ferromagnetic order at 0 K."]}, "run_times": {"this_property": ["r²SCAN+U+rVV10 single point, 40 runs (spin-polarised): from 11 s (8 atoms, 128 k-points) to 81 s (16 atoms, 64 k-points) on 16 vCPUs, summing to 31 min.", "PBEsol+U single point, 2 runs (8 atoms, spin-polarised): 12 s (50 k-points) and 29 s (200 k-points) on 4 vCPUs.", "PBEsol+U relaxation, 2 runs (8 atoms, spin-polarised): 10 s (81 k-points, 6 steps) and 10 s (196 k-points, 2 steps) on 16 vCPUs (AMD EPYC).", "PBEsol+U single point with band energies (8 atoms, 196 k-points, bands at 91 k-points, spin-polarised): 20 s on 16 vCPUs (AMD EPYC).", "PBEsol+U single point with band energies, 2 runs (8 atoms, 196 k-points, spin-polarised): 31 s (bands at 29 k-points) and 32 s (bands at 30 k-points) on 4 vCPUs (AMD EPYC).", "PBEsol+U DFPT permittivity and Born charges with their ground state (8 atoms, 98 k-points, further k-points of its own for the field's response, spin-polarised): 43 s on 16 vCPUs (AMD EPYC).", "phonopy, phonon spectrum and thermal properties from given force constants (8 atoms): 2 s on 4 vCPUs (AMD EPYC).", "phonopy, phonon density of states from given force constants (8 atoms): 2 s on 4 vCPUs (AMD EPYC).", "phonopy, phonon dispersion from given force constants (8 atoms): 1 s on 4 vCPUs (AMD EPYC).", "Together these used 8.6 vCPU-hours."]}}